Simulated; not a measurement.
{"subject": "A step of wet etching: the Si–Si bond of Si(OH)₂F–SiH₃, attacked in water by OH⁻, with 3 further water molecules", "context": "The cluster is a free molecule that stands for one site of silicon, with no lattice to hold it. The etchant is met in TMAH, KOH and ammonia baths. Clusters and etchants are crossed systematically, so this needn't be a workable etch, and one step's rate isn't a film's etch rate.", "cluster_smiles": "O[Si:1](O)(F)[SiH3:2]", "etchant_smiles": "[OH-:3]", "numbered_atoms": "1 is the centre, 2 leaves it, and 3 or an atom like it attacks. Protons on N, O, S and halogens are free to move, so the names are of the starting forms.", "total_charge": -1, "method": {"search": "A learned potential (OrbMol-v2), with a correction for the solvent that we fitted to DFT, searched at random for the complexes, intermediates and saddles, with protons passing directly or by way of the other molecules. It kept only paths on which the named etchant breaks the named bond, though a water may bind the centre too, and which leave the cluster's other bonds whole. So an attack by another of the molecules, on another bond or on a capping group may be faster. Most of that search ran on a quicker network that we taught to copy the potential, which then refined the lowest. All structures are closed shells, so no path by way of radicals, or of the solid's own electrons and holes, was searched.", "structures_and_vibrations": "B3LYP-D4 in PySCF, in a C-PCM continuum of water with SMD's radii (but at least 2 Å for metals), then converged the lowest candidates, followed each saddle downhill to both its ends by relaxations in short steps, and gave the vibrations, by differences of its forces. Its basis is def2-SVP on H to F, and def2-TZVP on heavier atoms without the main groups' f functions, with diffuse functions on N, chalcogens and halogens. Every structure, vibration and energy here is from DFT or beyond. ", "energies": "Final energies are single points by PySCF, in the def2-TZVPD basis with density fitting, in SMD's continuum of water at 25 °C, with SMD18's radii for Br and I and at least 2 Å for each metal. Elements past Kr have def2's scalar-relativistic core potentials, and there is no other relativity, no spin–orbit coupling and no counterpoise correction. The second continuum is C-PCM, with 1.2 times the van der Waals radii (1.32 Å for H, and at least 2.4 Å for metals) and no surface tensions. The values in a vacuum are on the same structures. There most ions with two or more negative charges don't bind their last electrons, which only the basis holds in. CCSD(T) is a composite estimate of its basis limit in a vacuum, with ωB97M-V's solvation energy added: Hartree–Fock in quadruple zeta, MP2's correlation extrapolated from triple and quadruple zeta (both by PySCF), and Psi4's DLPNO-CCSD(T) less its local MP2 in triple zeta, with its normal cut-offs, but for a tight one on pairs and looser ones on triples. The bases are jun-cc-pV(n+d)Z for H, B to F and Al to Cl, cc-pwCVnZ for the d block, and aug-cc-pwCVnZ less its highest diffuse shell for the heavier p block, with core potentials from Cu on. The d block's outer cores and the heavier p block's d shells are correlated, and other cores are frozen. On 14 small reactions of ours, the local approximation was 0.014 eV (0.6% of their mean size) from canonical CCSD(T) on average, and at most 0.04 eV (3%), and bound every complex a little too weakly.", "charges_and_bond_orders": "Charges, Wiberg's bond orders (both in intrinsic atomic orbitals) and frontier levels are ωB97M-V's in SMD. Atoms are numbered by their lines in that point's own structure, and angles are in degrees.", "free_energies": "A free energy adds to each method's energy the zero-point and thermal terms of a rigid rotor and harmonic oscillator, with Grimme's free-rotor entropy for soft modes, at 1 mol/L. Each state is the lowest arrangement that was found for it, with no symmetry number or entropy of conformers, so values are for one bond. Changes of conformer and of hydrogen bonds, the moves of protons away from an intermediate's centre or within the reactants' and products' complexes, and a metal's uptake of water are all taken to be fast.", "barriers_and_rates": "The barrier is the largest rise in free energy along the path, from the separate reactants, their complex, or any intermediate that is reached before that rise's top. B3LYP-D4, with estimated thermal terms, judges which minima off the path are so reached. But where such a minimum seemed deep enough to raise the barrier, and its way in lay within about 30 kJ/mol of that top, ωB97M-V at 25 °C settles it for all methods. Every method's barrier is along the path that is lowest by ωB97M-V, which needn't be its own lowest. Rates are Eyring's, with no tunnelling or recrossing. The continuum is that of pure water at 25 °C at every temperature, which is a rough stand-in for a hot or concentrated bath, and its own entropy is counted in the energy. Bringing molecules together costs a gas's entropy here, so a barrier from the separate reactants probably grows too fast with temperature, by roughly 15 kJ/mol in 100 K, and these rates give no reliable activation energy."}, "known_errors": "These calculations missed their check against measurements, in every method. On 31 measured rates of molecules in water, ωB97M-V's barriers are 13 kJ/mol (17%) off on average, which is over a hundredfold in rate. It orders 49 of 53 clearly different pairs of molecules' rates rightly, but its differences are about as far off as the measured ones are large. Against 19 etch rates of Si, Ge and their compounds, each taken as one site's barrier, it's 27 kJ/mol (30%) off, and orders only 16 of 21 clear pairs rightly, so it doesn't predict selectivities. Its 22 activation energies are 30 kJ/mol (51%) too low on average. No molecule tested an oxidation, fluoride's attack on Si, or any bond of Si or Ge but Si–O, and nothing tested HfO₂, ZrO₂, a low-k film or any III–V compound but AlN. For Si–Si and Si–H bonds, ωB97M-V's barriers are 4 kJ/mol (5%) off on average against five etch rates of silicon, in baths with no oxidant. Water's own path also runs in such a bath, so a barrier above water's doesn't mean that this etchant slows the step. In our own tests, three new searches in place of the one, with an earlier and less thorough way of following them up, moved 102 barriers by 4 kJ/mol (6%) on average, 13 of them by over 10, and by at most 26. Converging and vibrating the structures again in a triple-zeta basis on every atom moved 21 smaller cases' barriers by 1.2 kJ/mol (1.4%) on average, and by at most 4. The forces leave out the grid's response. Adding it, on a finer grid, moved 34 structures' free energies by 0.3 kJ/mol on average (0.4% of a typical barrier), and by at most 3.", "separate_reactants": {"about": "The zero of every level is the cluster alone at 1 mol/L, and the etchant together with its waters at 1 mol/L, each in the continuum.", "cluster": {"centre": "Si2", "centre's_charge": 1.6, "centre's_neighbours": [{"atoms": "Si2–Si5", "group": "SiH₃, which leaves", "length_ang": 2.335, "bond_order": 0.92, "charge": 0.32}, {"atoms": "Si2–O1", "group": "OH", "length_ang": 1.631, "bond_order": 0.79, "charge": -0.91, "hydrogen_bonds_accepted": 0, "angle_from_the_leaving_atom": 110}, {"atoms": "Si2–O3", "group": "OH", "length_ang": 1.639, "bond_order": 0.76, "charge": -0.91, "hydrogen_bonds_accepted": 0, "angle_from_the_leaving_atom": 116}, {"atoms": "Si2–F4", "group": "F", "length_ang": 1.628, "bond_order": 0.6, "charge": -0.59, "hydrogen_bonds_accepted": 0, "angle_from_the_leaving_atom": 108}], "highest_filled_eV": -10.541, "lowest_empty_eV": 0.741}, "etchant_with_its_waters": {"molecules": "OH⁻ + 3 H₂O", "highest_filled_eV": -9.85}}, "mechanism": "associative: the centre takes a new group, and the bond breaks afterwards", "lowest_path_found": [{"point": "the reactants' complex", "molecules": "Si₂H₄O₂F⁻ + 4 H₂O", "free_energy_at_25_C_kJ_per_mol": {"ωB97M-V": -22.9, "PBE0-D3(BJ)": -25.7, "r²SCAN-D4": -29.7, "LC-ωPBE-D3(BJ)": -17.5, "CCSD(T)": -22.4, "ωB97M-V in C-PCM": -26.1}, "energy_without_thermal_terms_by_ωB97M-V_kJ_per_mol": -101.6, "centre": "Si2", "centre's_charge": 1.57, "centre's_neighbours": [{"atoms": "Si2–Si5", "group": "SiH₃, which leaves", "length_ang": 2.349, "bond_order": 0.87, "charge": 0.24}, {"atoms": "Si2–O1", "group": "O", "length_ang": 1.584, "bond_order": 0.99, "charge": -1.09, "hydrogen_bonds_accepted": 2, "angle_from_the_leaving_atom": 114}, {"atoms": "Si2–O3", "group": "OH", "length_ang": 1.653, "bond_order": 0.72, "charge": -0.96, "hydrogen_bonds_accepted": 0, "angle_from_the_leaving_atom": 109}, {"atoms": "Si2–F4", "group": "F", "length_ang": 1.646, "bond_order": 0.57, "charge": -0.61, "hydrogen_bonds_accepted": 0, "angle_from_the_leaving_atom": 105}]}, {"point": "saddle 1", "what": "Between the two ends of its descents, Si2–O8 forms.", "unstable_mode_per_cm": "102i", "that_mode_mostly_changes": ["Si2–O8"], "free_energy_at_25_C_kJ_per_mol": {"ωB97M-V": 24.0, "PBE0-D3(BJ)": 25.7, "r²SCAN-D4": 17.1, "LC-ωPBE-D3(BJ)": 31.7, "CCSD(T)": 28.8, "ωB97M-V in C-PCM": 12.7}, "energy_without_thermal_terms_by_ωB97M-V_kJ_per_mol": -52.2, "centre": "Si2", "centre's_charge": 1.57, "centre's_neighbours": [{"atoms": "Si2–Si5", "group": "SiH₃, which leaves", "length_ang": 2.33, "bond_order": 0.9, "charge": 0.29}, {"atoms": "Si2–O1", "group": "OH", "length_ang": 1.646, "bond_order": 0.76, "charge": -0.93, "hydrogen_bonds_accepted": 0, "angle_from_the_leaving_atom": 118}, {"atoms": "Si2–O3", "group": "OH", "length_ang": 1.646, "bond_order": 0.76, "charge": -0.93, "hydrogen_bonds_accepted": 0, "angle_from_the_leaving_atom": 119}, {"atoms": "Si2–F4", "group": "F", "length_ang": 1.662, "bond_order": 0.54, "charge": -0.63, "hydrogen_bonds_accepted": 0, "angle_from_the_leaving_atom": 101}, {"atoms": "Si2–O8", "group": "OH", "length_ang": 2.475, "bond_order": 0.18, "charge": -0.91, "hydrogen_bonds_accepted": 2, "angle_from_the_leaving_atom": 77}]}, {"point": "intermediate 1", "what": "an adduct", "molecules": "Si₂H₆O₃F⁻ + 3 H₂O", "free_energy_at_25_C_kJ_per_mol": {"ωB97M-V": -27.4, "PBE0-D3(BJ)": -18.8, "r²SCAN-D4": -22.9, "LC-ωPBE-D3(BJ)": -21.9, "CCSD(T)": -23.4, "ωB97M-V in C-PCM": -29.3}, "energy_without_thermal_terms_by_ωB97M-V_kJ_per_mol": -102.5, "centre": "Si2", "centre's_charge": 1.57, "centre's_neighbours": [{"atoms": "Si2–Si5", "group": "SiH₃, which leaves", "length_ang": 2.355, "bond_order": 0.86, "charge": 0.24}, {"atoms": "Si2–O1", "group": "OH", "length_ang": 1.698, "bond_order": 0.67, "charge": -0.89, "hydrogen_bonds_accepted": 1, "angle_from_the_leaving_atom": 121}, {"atoms": "Si2–O3", "group": "OH", "length_ang": 1.688, "bond_order": 0.7, "charge": -0.92, "hydrogen_bonds_accepted": 0, "angle_from_the_leaving_atom": 122}, {"atoms": "Si2–F4", "group": "F", "length_ang": 1.783, "bond_order": 0.44, "charge": -0.67, "hydrogen_bonds_accepted": 0, "angle_from_the_leaving_atom": 86}, {"atoms": "Si2–O8", "group": "OH", "length_ang": 1.773, "bond_order": 0.53, "charge": -0.87, "hydrogen_bonds_accepted": 2, "angle_from_the_leaving_atom": 92}]}, {"point": "saddle 2", "what": "Between the two ends of its descents, Si2–Si5 breaks.", "unstable_mode_per_cm": "129i", "that_mode_mostly_changes": ["Si2–Si5"], "free_energy_at_25_C_kJ_per_mol": {"ωB97M-V": -1.1, "PBE0-D3(BJ)": 4.6, "r²SCAN-D4": 2.7, "LC-ωPBE-D3(BJ)": 20.0, "CCSD(T)": 6.8, "ωB97M-V in C-PCM": -9.4}, "energy_without_thermal_terms_by_ωB97M-V_kJ_per_mol": -71.0, "centre": "Si2", "centre's_charge": 1.87, "centre's_neighbours": [{"atoms": "Si2–Si5", "group": "SiH₃, which leaves", "length_ang": 3.093, "bond_order": 0.3, "charge": -0.22}, {"atoms": "Si2–O1", "group": "OH", "length_ang": 1.631, "bond_order": 0.78, "charge": -0.94, "hydrogen_bonds_accepted": 0, "angle_from_the_leaving_atom": 88}, {"atoms": "Si2–O3", "group": "OH", "length_ang": 1.653, "bond_order": 0.74, "charge": -0.91, "hydrogen_bonds_accepted": 0, "angle_from_the_leaving_atom": 82}, {"atoms": "Si2–F4", "group": "F", "length_ang": 1.648, "bond_order": 0.55, "charge": -0.63, "hydrogen_bonds_accepted": 0, "angle_from_the_leaving_atom": 174}, {"atoms": "Si2–O6", "group": "OH", "length_ang": 1.665, "bond_order": 0.69, "charge": -0.88, "hydrogen_bonds_accepted": 1, "angle_from_the_leaving_atom": 82}]}, {"point": "intermediate 2", "what": "an intermediate with the bond broken and a new group on the centre", "molecules": "SiH₃O₃F + SiH₃⁻ + 3 H₂O", "free_energy_at_25_C_kJ_per_mol": {"ωB97M-V": -28.4, "PBE0-D3(BJ)": -24.0, "r²SCAN-D4": -29.4, "LC-ωPBE-D3(BJ)": -5.5, "CCSD(T)": -23.5, "ωB97M-V in C-PCM": -37.1}, "energy_without_thermal_terms_by_ωB97M-V_kJ_per_mol": -92.3, "centre": "Si2", "centre's_charge": 1.98, "centre's_neighbours": [{"atoms": "Si2–Si5", "group": "SiH₃, which leaves", "length_ang": 4.186, "bond_order": 0, "charge": -0.23}, {"atoms": "Si2–O1", "group": "OH", "length_ang": 1.619, "bond_order": 0.79, "charge": -0.94, "hydrogen_bonds_accepted": 0, "angle_from_the_leaving_atom": 91}, {"atoms": "Si2–O3", "group": "OH", "length_ang": 1.615, "bond_order": 0.8, "charge": -0.94, "hydrogen_bonds_accepted": 0, "angle_from_the_leaving_atom": 155}, {"atoms": "Si2–F4", "group": "F", "length_ang": 1.625, "bond_order": 0.6, "charge": -0.6, "hydrogen_bonds_accepted": 0, "angle_from_the_leaving_atom": 81}, {"atoms": "Si2–O6", "group": "OH", "length_ang": 1.626, "bond_order": 0.76, "charge": -0.92, "hydrogen_bonds_accepted": 1, "angle_from_the_leaving_atom": 44}]}, {"point": "saddle 3", "what": "Between the two ends of its descents, H15 moves from O6 to Si5.", "unstable_mode_per_cm": "976i", "that_mode_mostly_changes": ["O6–H15", "Si5–H15"], "free_energy_at_25_C_kJ_per_mol": {"ωB97M-V": -26.3, "PBE0-D3(BJ)": -25.0, "r²SCAN-D4": -34.8, "LC-ωPBE-D3(BJ)": -7.2, "CCSD(T)": -20.5, "ωB97M-V in C-PCM": -33.7}, "energy_without_thermal_terms_by_ωB97M-V_kJ_per_mol": -81.8, "centre": "Si2", "centre's_charge": 1.96, "centre's_neighbours": [{"atoms": "Si2–Si5", "group": "SiH₃, which leaves", "length_ang": 4.1, "bond_order": 0, "charge": -0.05}, {"atoms": "Si2–O1", "group": "OH", "length_ang": 1.628, "bond_order": 0.77, "charge": -0.95, "hydrogen_bonds_accepted": 0, "angle_from_the_leaving_atom": 93}, {"atoms": "Si2–O3", "group": "OH", "length_ang": 1.624, "bond_order": 0.79, "charge": -0.94, "hydrogen_bonds_accepted": 0, "angle_from_the_leaving_atom": 155}, {"atoms": "Si2–F4", "group": "F", "length_ang": 1.632, "bond_order": 0.59, "charge": -0.61, "hydrogen_bonds_accepted": 0, "angle_from_the_leaving_atom": 82}, {"atoms": "Si2–O6", "group": "OH", "length_ang": 1.609, "bond_order": 0.83, "charge": -0.98, "hydrogen_bonds_accepted": 1, "angle_from_the_leaving_atom": 41}], "other_changing_bonds": [{"atoms": "Si5–H15", "length_ang": 1.898, "bond_order": 0.48}, {"atoms": "O6–H15", "length_ang": 1.18, "bond_order": 0.44}]}, {"point": "the products' complex", "molecules": "SiH₂O₃F⁻ + SiH₄ + 3 H₂O", "free_energy_at_25_C_kJ_per_mol": {"ωB97M-V": -136.5, "PBE0-D3(BJ)": -116.7, "r²SCAN-D4": -131.8, "LC-ωPBE-D3(BJ)": -121.2, "CCSD(T)": -133.6, "ωB97M-V in C-PCM": -136.8}, "energy_without_thermal_terms_by_ωB97M-V_kJ_per_mol": -198.1, "centre": "Si2", "centre's_charge": 1.93, "centre's_neighbours": [{"atoms": "Si2–Si5", "group": "SiH₄, which leaves", "length_ang": 4.03, "bond_order": 0, "charge": 0.57}, {"atoms": "Si2–O1", "group": "OH", "length_ang": 1.641, "bond_order": 0.74, "charge": -0.95, "hydrogen_bonds_accepted": 0}, {"atoms": "Si2–O3", "group": "OH", "length_ang": 1.654, "bond_order": 0.71, "charge": -0.93, "hydrogen_bonds_accepted": 0}, {"atoms": "Si2–F4", "group": "F", "length_ang": 1.635, "bond_order": 0.58, "charge": -0.61, "hydrogen_bonds_accepted": 0}, {"atoms": "Si2–O7", "group": "O", "length_ang": 1.575, "bond_order": 0.99, "charge": -1.08, "hydrogen_bonds_accepted": 2}]}], "barrier": {"at_25_C_kJ_per_mol": {"ωB97M-V": 47.0, "PBE0-D3(BJ)": 51.3, "r²SCAN-D4": 46.8, "LC-ωPBE-D3(BJ)": 49.2, "CCSD(T)": 51.2, "ωB97M-V in C-PCM": 38.9}, "range_over_the_methods_kJ_per_mol": 12.4, "that_range_as_percent_of_ωB97M-V's_barrier": 26, "by_ωB97M-V_it_runs": "from the reactants' complex to saddle 1", "its_parts_by_ωB97M-V_kJ_per_mol": {"energy_in_a_vacuum": 45.7, "the_continuum": 3.7, "zero_point_energy": -5.2, "thermal_enthalpy": -3.0, "minus_T_times_entropy": 5.7}, "the_same_rise_by_the_structures'_B3LYP-D4_kJ_per_mol": 53.8}, "rates": [{"celsius": 25, "barrier_by_ωB97M-V_kJ_per_mol": 47.0, "log10_of_the_rate_per_second_with_1_mol_per_L_of_etchant": {"ωB97M-V": 4.6, "PBE0-D3(BJ)": 3.8, "r²SCAN-D4": 4.6, "LC-ωPBE-D3(BJ)": 4.2, "CCSD(T)": 3.8, "ωB97M-V in C-PCM": 6.0}, "log10_of_the_dilute_rate_constant_from_the_separate_reactants_by_ωB97M-V_L_per_mol_s": 8.6}, {"celsius": 80, "barrier_by_ωB97M-V_kJ_per_mol": 47.7, "log10_of_the_rate_per_second_with_1_mol_per_L_of_etchant": {"ωB97M-V": 5.8, "PBE0-D3(BJ)": 5.2, "r²SCAN-D4": 5.8, "LC-ωPBE-D3(BJ)": 5.5, "CCSD(T)": 5.2, "ωB97M-V in C-PCM": 7.0}}], "net_reaction": {"about": "That bond's reaction with the neutral reagent, between separate molecules in the continuum with no explicit water, each at 1 mol/L but for water, which is pure. Against eight measured equilibria, ωB97M-V's net reactions are 28 kJ/mol (109%) too favourable for the four in which HF replaces a borate's OH, and 6 (47%) off on average for the rest.", "smiles": "O + O[Si](O)(F)[SiH3] >> O[Si](O)(O)F + [SiH4]", "free_energy_at_25_C_kJ_per_mol": {"ωB97M-V": -128.0, "PBE0-D3(BJ)": -109.2, "r²SCAN-D4": -124.2, "LC-ωPBE-D3(BJ)": -114.3, "CCSD(T)": -125.0, "ωB97M-V in C-PCM": -132.2}, "energy_without_thermal_terms_by_ωB97M-V_kJ_per_mol": -111.8}, "starts_in_the_search": 9003, "series": ["Si–SiH₃, with OH or F on the centre, in which what changes is the number of F groups on the centre", "Si(OH)₂F–SiH₃ with each etchant"], "structures_ang": {"the separate cluster": ["O 0.331 1.494 -1.264", "Si 0.464 0.542 0.054", "O 1.952 -0.144 0.024", "F 0.404 1.480 1.383", "Si -1.332 -0.949 0.129", "H 1.057 2.082 -1.532", "H 2.245 -0.704 0.761", "H -2.608 -0.197 0.234", "H -1.338 -1.775 -1.104", "H -1.175 -1.828 1.315"], "the reactants' complex": ["O -0.776 -0.091 1.447", "Si -1.598 0.567 0.262", "O -0.934 1.938 -0.379", "F -3.056 1.125 0.783", "Si -2.111 -0.936 -1.469", "O 0.912 -2.006 0.784", "O 1.782 1.837 -0.294", "O 1.377 1.142 2.365", "O 2.028 -0.724 -1.348", "H 0.229 -1.318 1.056", "H 0.060 1.959 -0.411", "H -2.684 -2.210 -0.951", "H -0.884 -1.283 -2.239", "H -3.092 -0.367 -2.436", "H 0.402 -2.796 0.551", "H 1.929 0.951 -0.704", "H 1.782 1.658 0.676", "H 0.520 0.702 2.076", "H 1.390 -0.797 -2.075", "H 1.106 1.892 2.916", "H 1.621 -1.246 -0.608"], "saddle 1": ["O 1.905 0.759 0.437", "Si 1.414 0.283 -1.060", "O 1.168 -1.332 -1.264", "F 2.904 0.347 -1.794", "Si 0.212 1.794 -2.365", "O -0.481 -1.973 2.916", "O -1.016 -2.261 0.160", "O -0.837 0.250 -0.030", "O -0.109 0.760 2.329", "H 1.245 0.837 1.162", "H 0.386 -1.753 -0.840", "H -0.284 2.925 -1.535", "H 1.029 2.385 -3.466", "H -0.964 1.139 -2.997", "H -0.356 -1.001 2.868", "H -1.794 -2.644 -0.270", "H -0.714 -2.212 1.993", "H -1.108 -1.234 0.082", "H -1.572 0.721 -0.444", "H -0.467 1.575 2.710", "H -0.561 0.635 1.409"], "intermediate 1": ["O -1.611 1.185 0.870", "Si 0.035 1.175 0.455", "O 1.113 1.701 1.642", "F -0.121 2.849 -0.139", "Si 0.722 0.650 -1.736", "O -0.956 -2.590 -0.307", "O 2.770 -1.458 0.775", "O 0.204 -0.506 0.993", "O -3.120 -0.771 -0.477", "H -2.029 2.044 0.707", "H 1.249 2.659 1.623", "H 0.987 -0.790 -2.017", "H 1.974 1.384 -2.087", "H -0.302 1.089 -2.729", "H -0.477 -2.712 -1.140", "H 3.330 -0.756 1.138", "H 1.850 -1.108 0.864", "H -0.034 -0.649 1.923", "H -0.482 -1.846 0.150", "H -2.646 -0.057 0.003", "H -2.455 -1.492 -0.511"], "saddle 2": ["O -1.054 0.025 -1.562", "Si -1.607 -0.990 -0.412", "O -1.895 -2.569 -0.806", "F -3.190 -0.536 -0.466", "Si 1.282 -2.050 -0.099", "O -1.378 -0.568 1.183", "O 1.403 1.120 -1.643", "O 1.181 2.792 0.505", "O -1.217 2.172 1.690", "H -0.111 0.338 -1.577", "H -1.091 -3.112 -0.823", "H 1.555 -3.502 -0.458", "H 1.989 -2.018 1.247", "H 2.382 -1.409 -0.935", "H -0.510 -0.856 1.512", "H 1.382 1.712 -0.848", "H 2.002 0.392 -1.402", "H 0.321 2.583 0.950", "H 1.857 2.656 1.186", "H -1.350 1.212 1.523", "H -1.953 2.608 1.234"], "intermediate 2": ["O -1.014 -2.016 -0.842", "Si 0.331 -1.160 -0.556", "O 1.494 -2.219 -0.188", "F 0.717 -0.400 -1.940", "Si -1.921 2.333 -0.061", "O 0.195 -0.008 0.584", "O 3.677 -1.350 1.065", "O -3.207 -0.729 -1.677", "O 2.294 0.708 2.203", "H -1.829 -1.544 -1.165", "H 2.337 -1.904 0.247", "H -2.736 3.088 0.980", "H -1.527 3.527 -0.921", "H -3.112 1.892 -0.921", "H -0.474 0.768 0.412", "H 4.347 -0.982 0.469", "H 3.290 -0.569 1.538", "H -3.259 -0.682 -2.645", "H 1.484 0.496 1.680", "H -3.137 0.203 -1.388", "H 2.049 0.550 3.127"], "saddle 3": ["O -1.044 -2.046 -0.821", "Si 0.301 -1.170 -0.546", "O 1.462 -2.250 -0.198", "F 0.677 -0.462 -1.969", "Si -1.798 2.312 -0.014", "O 0.162 0.005 0.546", "O 3.638 -1.360 1.100", "O -3.223 -0.714 -1.704", "O 2.230 0.741 2.112", "H -1.850 -1.568 -1.150", "H 2.295 -1.936 0.250", "H -2.475 3.036 1.131", "H -1.341 3.489 -0.849", "H -3.034 1.916 -0.812", "H -0.580 0.898 0.337", "H 4.326 -1.015 0.510", "H 3.237 -0.561 1.528", "H -3.224 -0.646 -2.673", "H 1.426 0.502 1.579", "H -3.154 0.210 -1.395", "H 1.968 0.619 3.037"], "the products' complex": ["O -1.289 -1.310 1.318", "Si -1.874 -0.057 0.434", "O -2.271 1.147 1.495", "F -3.374 -0.514 -0.026", "Si 1.975 0.941 1.096", "O -0.574 2.882 -1.488", "O -1.001 0.369 -0.805", "O 0.678 -1.219 -1.994", "O 0.358 -3.031 -0.003", "H -0.683 -1.951 0.863", "H -1.534 1.642 1.884", "H 0.783 1.407 1.846", "H 1.907 -0.523 0.892", "H 3.192 1.265 1.884", "H 1.202 -3.133 0.461", "H 2.048 1.636 -0.212", "H -0.738 1.930 -1.213", "H 0.560 -2.446 -0.781", "H 0.271 -1.493 -2.829", "H 0.352 3.045 -1.257", "H 0.012 -0.587 -1.565"]}, "run_times": ["search by a learned potential (OrbMol-v2) plus a model of solvation, 2 runs (11 to 21 atoms): 298 to 1,115 s each on 16 vCPUs (AMD EPYC).", "convergence of saddles, with the descents to their ends, by B3LYP-D4 in C-PCM water, in PySCF, 4 runs (21 atoms): 443 to 754 s each on 8 vCPUs (AMD EPYC, Intel Xeon).", "relaxation of the lowest candidates by B3LYP-D4 in C-PCM water, in PySCF, 4 runs (21 atoms): 223 to 352 s each on 8 vCPUs (AMD EPYC, Intel Xeon).", "vibrations by B3LYP-D4 in C-PCM water, in PySCF, 7 runs (21 atoms): 320 to 483 s each on 16 vCPUs (AMD EPYC, Intel Xeon).", "def2-TZVPD single points in PySCF, in four functionals in SMD water, and in ωB97M-V also in C-PCM and a vacuum, 14 runs (3 to 21 atoms): 18 to 565 s each on 4 vCPUs (AMD EPYC).", "search by a learned potential (OrbMol-v2) plus a model of solvation, 4 runs (3 to 10 atoms): 10 to 263 s each on 4 vCPUs (AMD EPYC).", "relaxation of the lowest candidates by B3LYP-D4 in C-PCM water, in PySCF, 5 runs (3 to 11 atoms): 15 to 108 s each on 4 vCPUs (AMD EPYC).", "vibrations by B3LYP-D4 in C-PCM water, in PySCF, 5 runs (3 to 11 atoms): 7 to 159 s each on 4 vCPUs (AMD EPYC)."]}